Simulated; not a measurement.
{"material": "amorphous SiO₂/largely crystalline HfO₂ with an oxide layer of Mo", "family": "dipole layers between amorphous silica and largely crystalline hafnia", "design": {"dopant": "Mo", "codopant": null, "share": 50}, "added_cations_1e14_per_cm2": {"Mo": 7.26}, "method": "Learned potentials made this structure. NEP89 quenched the two films, and PET-MAD relaxed them, and then, with every mass set to 25 u, melted the middle of the stack at 5000 K, held it at 3200 K for 4.5 ps, cooled it to 1400 K in 9 ps and then to 100 K, and relaxed it. r²SCAN at 500 eV (PAW, Γ point, dipole correction) then relaxed it for up to 12 steps, towards 0.12 eV/Å. Atoms tagged 0 stayed where the potentials put them, and those tagged 2 moved as one body. The undoped stacks' and crystalline oxides' values were calculated beforehand in the DFT code, with the same PAW files. A threshold shift is the vacuum step of a blank, which is the same stack with a layer of HfO₂, less this stack's.", "check_against_measurements": "This method missed its check: for six elements, differences between mean shifts were 0.32 V off, where 0.25 was allowed and predicting no change gives 0.44. That supports a large change's direction, and not its size. The other quantities are unchecked. No measured shift was compared for Mo.", "limits": "There is no silicon channel, gate metal or fixed charge, and the layer was put at the interface by hand. The potentials have no explicit long-range electrostatics. PET-MAD's energies favour large dipoles more than r²SCAN's do, so it probably exaggerates differences between layers. The slab's free faces can set its gap. The melt's height is fixed by an assumed volume for each oxide, which the added thickness mostly repeats.", "note": "This is one small glass. Its step scatters from glass to glass by 0.6 to 1.2 V, depending on the layer, so only the mean of many is a prediction. A state's shares are as the DFT code divides it among the atoms, and another division would give other shares.", "zero_of_the_shifts": "The blank only adds HfO₂ to HfO₂, which should shift nothing, yet its vacuum step lies 0.26 ± 0.05 V from that of the stack with no layer, for an unknown cause. So the zero of these shifts is unsure by about that much, and those from the blank were mostly more negative than the measured ones. This layer's mean shift is negative from the blank and positive from the stack with no layer, so the calculation doesn't show which way it moves a threshold.", "threshold_shift_of_all_cells_V": {"mean": -0.252, "standard_error": 0.083, "cells": 124, "mean_from_the_stack_with_no_layer": 0.008}, "r2SCAN": {"vacuum_step_hafnia_less_silica_eV": -0.803, "slab_gap_eV": 1.549, "highest_filled_state_shares": {"O": 0.95, "Si": 0.0, "Hf": 0.04, "Mo": 0.0}, "lowest_empty_state_shares": {"O": 0.36, "Si": 0.02, "Hf": 0.0, "Mo": 0.62}, "threshold_shift_V": -1.583, "largest_force_left_eV_per_angstrom": 0.86, "dopants": {"Mo": {"effective_coordination_number": 4.05, "oxygen_bond_angstrom": 1.792, "share_of_its_oxygens_on_Si": 0.26, "share_of_its_oxygens_on_Hf": 0.29}}, "Si_O_Si_bridges": 44, "oxygens_on_one_Si": 8, "O_O_bonds": 0}, "structure_from_the_learned_potentials": {"cell_angstrom": [10.5, 10.5, 31.0], "elements": "O Si Si Si O O O Si O O O Si Si O Si O Si Si Si O Si O O Si O O O Si Si O O O O O Si O O Si O O Si O O O O Si O O Si O O O O Si O Si O O O Si Si O O Si O O O O O O O O Hf O O Hf O O O O Hf O O Hf Hf O Hf O O O Hf O Hf O O O O O Hf O Hf O O O Hf O O Hf O O Hf Hf O O Hf O O O O Hf Hf O O O O Hf O Hf O O Hf O O O Hf O O O Hf O Hf O O Hf Mo O O O O Mo O Mo O O O O O Mo O O O O O O Mo O O O O O Mo O Mo O O Mo", "tags": "11100011111001000110111001011001110001011000001100101011000001110010000121212211121221122211111221212111221211112122221122111122221211222222112111111111111111111111111111111111", "positions_angstrom": [[3.742, 9.827, 11.562], [3.396, 3.741, 11.341], [6.349, 7.397, 9.328], [1.159, 3.825, 6.137], [6.919, 7.622, 6.152], [6.469, 1.469, 6.374], [10.42, 3.992, 10.041], [0.528, 2.713, 10.881], [8.375, 3.408, 13.18], [7.926, 9.987, 11.002], [2.329, 7.66, 12.033], [8.874, 3.632, 6.462], [10.361, 4.846, 8.637], [1.388, 9.804, 13.259], [3.841, 4.795, 5.94], [1.033, 4.197, 7.723], [7.846, 0.888, 7.051], [7.196, 0.71, 10.193], [4.551, 9.817, 10.151], [4.77, 3.497, 5.542], [6.293, 6.539, 12.104], [10.369, 1.294, 10.365], [0.362, 7.865, 14.69], [8.081, 8.376, 7.036], [1.217, 0.791, 8.373], [6.544, 5.017, 12.682], [1.856, 8.238, 7.554], [1.673, 7.211, 15.412], [0.54, 10.478, 9.587], [8.982, 2.022, 6.756], [10.392, 9.069, 9.006], [6.679, 6.354, 10.515], [4.746, 6.816, 12.496], [2.856, 5.019, 12.171], [2.26, 1.358, 7.271], [3.602, 4.779, 7.54], [3.718, 9.927, 8.764], [7.72, 9.345, 12.517], [2.317, 4.683, 5.348], [7.256, 2.122, 11.102], [2.252, 9.281, 11.964], [7.567, 8.204, 8.596], [1.594, 2.268, 6.122], [10.159, 4.002, 5.51], [4.715, 6.122, 5.619], [6.066, 3.047, 6.425], [5.377, 8.44, 10.078], [5.588, 0.543, 10.114], [0.318, 7.854, 8.03], [0.245, 6.421, 8.803], [9.184, 9.438, 13.264], [8.157, 9.908, 6.495], [7.071, 10.13, 15.563], [4.162, 3.597, 8.482], [0.252, 2.848, 12.482], [3.181, 6.497, 12.793], [7.372, 3.883, 5.9], [3.384, 2.216, 8.083], [7.768, 0.681, 8.637], [3.17, 9.232, 7.388], [5.41, 7.195, 6.629], [4.062, 4.192, 9.946], [4.711, 3.089, 12.071], [0.066, 9.347, 14.113], [5.585, 6.609, 8.144], [2.811, 0.039, 6.494], [1.452, 9.811, 10.698], [9.612, 7.793, 6.909], [8.996, 4.578, 7.785], [4.389, 8.449, 6.697], [5.712, 3.369, 7.996], [2.625, 6.487, 14.325], [4.296, 10.459, 25.223], [4.581, 8.953, 14.537], [5.769, 10.46, 23.838], [3.355, 10.418, 21.524], [3.004, 8.716, 25.595], [8.289, 6.958, 23.644], [7.258, 0.057, 20.104], [7.111, 8.827, 21.935], [3.981, 2.081, 18.11], [8.292, 3.459, 23.645], [9.076, 6.36, 17.213], [4.296, 3.46, 25.226], [6.88, 5.212, 24.13], [1.888, 8.718, 22.03], [0.791, 1.478, 20.051], [5.764, 6.96, 23.836], [0.197, 1.709, 25.646], [0.197, 8.711, 25.649], [6.037, 1.747, 20.458], [7.07, 5.235, 21.997], [8.607, 3.655, 21.621], [4.759, 3.284, 19.77], [2.006, 5.051, 22.018], [3.043, 10.46, 23.638], [5.444, 8.708, 25.651], [4.347, 5.333, 21.168], [9.548, 3.459, 25.226], [5.117, 5.848, 15.338], [1.63, 5.214, 24.124], [6.82, 3.96, 16.397], [10.007, 10.38, 20.014], [1.871, 1.68, 21.882], [1.634, 1.711, 24.123], [0.512, 6.963, 23.833], [9.588, 5.312, 21.512], [6.884, 1.71, 24.131], [9.659, 7.301, 19.671], [7.285, 1.708, 22.065], [5.97, 8.893, 20.189], [8.466, 6.96, 21.467], [5.768, 3.46, 23.839], [6.855, 7.008, 20.099], [1.633, 8.712, 24.122], [0.517, 10.461, 23.832], [0.195, 5.211, 25.649], [5.442, 5.211, 25.652], [0.04, 4.74, 18.753], [3.22, 3.406, 21.368], [9.546, 6.96, 25.226], [8.294, 10.454, 23.646], [2.435, 2.625, 19.538], [8.515, 0.722, 17.392], [1.293, 6.368, 16.737], [8.628, 0.002, 21.537], [3.041, 3.462, 23.642], [9.551, 10.457, 25.225], [8.255, 5.212, 25.6], [8.257, 1.712, 25.601], [0.596, 8.657, 20.384], [3.001, 5.216, 25.595], [1.796, 7.037, 19.98], [6.412, 9.206, 18.078], [6.882, 8.71, 24.129], [3.037, 6.969, 23.64], [0.516, 3.462, 23.834], [3.005, 1.713, 25.594], [4.293, 6.962, 25.224], [5.445, 1.71, 25.652], [2.969, 6.816, 21.51], [2.727, 0.526, 17.519], [8.255, 8.709, 25.602], [6.012, 5.102, 20.106], [2.524, 9.252, 17.694], [2.019, 10.285, 19.992], [10.303, 4.934, 14.436], [8.839, 2.493, 15.557], [4.348, 8.501, 21.348], [5.363, 4.786, 16.638], [4.454, 1.802, 21.843], [10.454, 6.33, 18.174], [7.252, 7.772, 12.576], [5.064, 0.727, 16.32], [6.532, 10.286, 13.068], [5.457, 5.655, 18.248], [7.303, 3.499, 20.081], [5.204, 0.014, 14.454], [2.17, 2.752, 10.909], [5.997, 1.632, 18.295], [9.746, 2.025, 21.242], [4.726, 0.157, 20.01], [6.257, 2.338, 13.992], [2.512, 8.528, 16.026], [6.54, 3.146, 12.544], [10.403, 10.312, 15.468], [9.634, 8.652, 21.832], [3.82, 8.515, 18.529], [3.941, 0.956, 13.832], [3.961, 3.522, 16.836], [9.941, 3.344, 14.078], [0.881, 8.72, 18.18], [10.034, 1.388, 16.385], [0.674, 2.339, 15.214], [0.297, 1.782, 17.922], [6.752, 0.183, 17.198]]}, "structure_after_r2SCAN": {"cell_angstrom": [10.5, 10.5, 31.0], "elements": "O Si Si Si O O O Si O O O Si Si O Si O Si Si Si O Si O O Si O O O Si Si O O O O O Si O O Si O O Si O O O O Si O O Si O O O O Si O Si O O O Si Si O O Si O O O O O O O O Hf O O Hf O O O O Hf O O Hf Hf O Hf O O O Hf O Hf O O O O O Hf O Hf O O O Hf O O Hf O O Hf Hf O O Hf O O O O Hf Hf O O O O Hf O Hf O O Hf O O O Hf O O O Hf O Hf O O Hf Mo O O O O Mo O Mo O O O O O Mo O O O O O O Mo O O O O O Mo O Mo O O Mo", "tags": "11100011111001000110111001011001110001011000001100101011000001110010000121212211121221122211111221212111221211112122221122111122221211222222112111111111111111111111111111111111", "positions_angstrom": [[3.798, 9.805, 11.538], [3.409, 3.648, 11.32], [6.372, 7.371, 9.316], [1.159, 3.825, 6.137], [6.919, 7.622, 6.152], [6.469, 1.469, 6.374], [10.433, 3.979, 10.035], [0.531, 2.697, 10.884], [8.374, 3.321, 13.201], [8.003, 9.916, 10.942], [2.414, 7.586, 11.79], [8.874, 3.632, 6.462], [10.361, 4.846, 8.637], [1.513, 9.652, 13.184], [3.841, 4.795, 5.94], [1.033, 4.197, 7.723], [7.846, 0.888, 7.051], [7.235, 0.65, 10.188], [4.587, 9.784, 10.125], [4.77, 3.497, 5.542], [6.371, 6.452, 12.036], [10.36, 1.278, 10.371], [0.444, 7.735, 14.622], [8.081, 8.376, 7.036], [1.217, 0.791, 8.373], [6.57, 4.925, 12.613], [1.856, 8.238, 7.554], [1.841, 7.163, 15.264], [0.539, 10.479, 9.58], [8.982, 2.022, 6.756], [10.392, 9.069, 9.006], [6.761, 6.299, 10.451], [4.815, 6.739, 12.36], [2.867, 4.95, 12.082], [2.26, 1.358, 7.271], [3.602, 4.779, 7.54], [3.718, 9.927, 8.764], [7.853, 9.233, 12.448], [2.317, 4.683, 5.348], [7.281, 2.058, 11.108], [2.321, 9.207, 11.854], [7.567, 8.204, 8.596], [1.594, 2.268, 6.122], [10.159, 4.002, 5.51], [4.715, 6.122, 5.619], [6.066, 3.047, 6.425], [5.398, 8.4, 10.068], [5.635, 0.495, 10.106], [0.318, 7.854, 8.03], [0.245, 6.421, 8.803], [9.328, 9.309, 13.156], [8.157, 9.908, 6.495], [7.495, 10.009, 15.441], [4.162, 3.597, 8.482], [0.259, 2.857, 12.474], [3.242, 6.442, 12.607], [7.372, 3.883, 5.9], [3.384, 2.216, 8.083], [7.768, 0.681, 8.637], [3.17, 9.232, 7.388], [5.41, 7.195, 6.629], [4.104, 4.139, 9.958], [4.7, 2.977, 12.079], [0.193, 9.216, 14.03], [5.585, 6.609, 8.144], [2.811, 0.039, 6.494], [1.503, 9.82, 10.644], [9.612, 7.793, 6.909], [8.996, 4.578, 7.785], [4.389, 8.449, 6.697], [5.712, 3.369, 7.996], [2.715, 6.468, 14.119], [5.015, 10.112, 25.078], [5.028, 8.644, 14.605], [6.487, 10.113, 23.694], [4.027, 10.078, 21.36], [3.722, 8.369, 25.451], [9.007, 6.611, 23.499], [7.939, -0.27, 19.937], [7.805, 8.507, 21.784], [4.581, 1.802, 17.982], [9.01, 3.112, 23.5], [9.387, 5.857, 17.213], [5.015, 3.112, 25.081], [7.599, 4.865, 23.985], [2.597, 8.399, 21.886], [1.461, 1.156, 19.903], [6.482, 6.613, 23.691], [0.916, 1.362, 25.502], [0.915, 8.363, 25.504], [6.706, 1.414, 20.328], [7.762, 4.888, 21.85], [9.289, 3.317, 21.47], [5.414, 2.954, 19.653], [2.705, 4.707, 21.869], [3.762, 10.113, 23.493], [6.163, 8.361, 25.507], [5.044, 5.004, 21.028], [10.267, 3.112, 25.082], [4.931, 5.967, 15.529], [2.348, 4.867, 23.98], [7.116, 4.299, 15.611], [10.693, 10.051, 19.909], [2.564, 1.307, 21.726], [2.352, 1.364, 23.978], [1.231, 6.615, 23.689], [10.274, 4.972, 21.362], [7.602, 1.362, 23.987], [10.284, 6.963, 19.538], [7.985, 1.364, 21.913], [6.678, 8.548, 20.046], [9.146, 6.61, 21.345], [6.487, 3.113, 23.694], [7.539, 6.666, 19.967], [2.351, 8.365, 23.977], [1.236, 10.114, 23.688], [0.913, 4.864, 25.504], [6.16, 4.864, 25.507], [0.636, 4.406, 18.588], [3.902, 3.083, 21.236], [10.265, 6.613, 25.081], [9.013, 10.106, 23.501], [3.066, 2.352, 19.41], [9.016, 0.491, 17.318], [1.573, 6.208, 16.528], [9.304, -0.344, 21.39], [3.76, 3.115, 23.497], [10.27, 10.11, 25.08], [8.973, 4.865, 25.455], [8.976, 1.365, 25.456], [1.284, 8.305, 20.251], [3.72, 4.868, 25.45], [2.493, 6.724, 19.853], [7.048, 8.837, 17.926], [7.6, 8.363, 23.984], [3.755, 6.622, 23.495], [1.234, 3.115, 23.689], [3.723, 1.365, 25.45], [5.012, 6.614, 25.079], [6.163, 1.362, 25.507], [3.667, 6.482, 21.366], [3.12, 0.403, 17.415], [8.973, 8.362, 25.457], [6.695, 4.761, 19.966], [2.954, 9.108, 17.497], [2.698, 9.943, 19.819], [10.263, 4.884, 14.459], [9.076, 2.382, 15.61], [5.034, 8.14, 21.129], [5.7, 4.753, 16.451], [5.14, 1.452, 21.701], [10.859, 5.972, 18.013], [7.348, 7.671, 12.514], [5.468, 0.364, 16.415], [6.696, 10.184, 13.035], [6.119, 5.326, 18.137], [7.972, 3.153, 19.933], [5.494, -0.246, 14.534], [2.177, 2.678, 10.881], [6.641, 1.386, 18.16], [10.444, 1.718, 21.087], [5.405, -0.187, 19.856], [6.284, 2.184, 13.951], [2.678, 8.491, 15.786], [6.54, 3.044, 12.536], [10.643, 10.225, 15.334], [10.323, 8.294, 21.698], [4.318, 8.322, 18.121], [4.12, 0.605, 14.022], [4.575, 3.251, 16.724], [9.926, 3.296, 14.094], [1.398, 8.451, 18.092], [10.451, 1.297, 16.29], [0.894, 2.31, 15.075], [0.774, 1.582, 17.809], [7.288, -0.109, 17.145]]}, "run_times": ["melt and quench of 2 cells with the learned potential PET-MAD, 64 runs (176 atoms): 2,245 to 7,920 s each on 4 vCPUs (AMD EPYC, Intel Xeon).", "r²SCAN relaxation, 128 runs (176 atoms): 134 to 1,519 s each on 16 vCPUs (AMD EPYC, Intel Xeon).", "HSE06 single point, 4 runs (176 atoms): 613 to 1,022 s each on 16 vCPUs (AMD EPYC, Intel Xeon)."]}